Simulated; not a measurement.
{"formula": "Ta2NiB2", "space_group": "Immm", "property": "Bader charges", "method": {"name": "r²SCAN, with Bader's analysis of the density", "program": "our DFT code", "known_error": "In our tests on over 100 crystals, our DFT code's and VASP's mean charges of an element differed by 0.01 e in the median, and by about 0.3 e at most, in perchlorates, where our DFT code's match a calculation with all the electrons."}, "notes": ["A Bader charge is not an oxidation state: in a salt it's usually smaller, and in an alloy it also counts how the atoms share the space.", "Our own script averages the atoms' charges, and gives any maximum of the density on a bond between two like atoms of a non-metal or metalloid to those atoms.", "Electrons between the atoms, as in an electride, count as an atom's unless the density has a maximum there.", "The values leave out spin–orbit coupling."], "values": {"mean_charges_e": {"Ta": 1.29, "Ni": -0.47, "B": -1.05}, "mean_basin_volumes_Å3": {"Ta": 12.5, "Ni": 11.2, "B": 9.4}}, "structure": {"cell": {"a": 3.246, "b": 4.663, "c": 7.263}, "sites": [["Ta", "4i", 0, 0, 0.2941], ["Ni", "2b", 0, 0.5, 0.5], ["B", "4g", 0, 0.3015, 0]], "relaxed_in": "r²SCAN", "starting_structure": "a calculated one from the Alexandria database"}, "ground_state": {"method": "r²SCAN", "program": "our DFT code", "energy_above_hull_meV_per_atom": 29, "magnetic_order": "none"}, "run_times": {"this_property": ["Our DFT code, r²SCAN single point with Bader charges (5 atoms, 1,600 k-points): 17 s on 4 vCPUs (AMD EPYC)."]}}